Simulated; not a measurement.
{"formula": "Na2SnSiS4", "space_group": "Pmn2_1", "property": "relaxed structure and formation energy", "method": {"name": "r²SCAN+rVV10", "program": "dft"}, "notes": ["A learned potential took the relaxation's first steps, and DFT finished it. No distortion of lower symmetry was looked for, except any that an order of spins or orbitals brings, so the crystal may be unstable against one.", "The values with spin–orbit coupling rest on a further run, with no atom moved. All the others leave it out.", "The hull is built from a list of measured and predicted phases of these elements, in the same method. Most of those were relaxed by a learned potential and then loosely by DFT, which in a few left the potential's cell as it was.", "A label such as S1 counts that element's sites, in the structure's order.", "Our list of phases has no other structure of this formula, so none was compared.", "The gap in r²SCAN+rVV10 is typically 20 to 30% too narrow, by our tests."], "structure": {"cell": {"a": 9.347, "b": 7.005, "c": 5.858}, "sites": [["Na", "4b", 0.2399, 0.1793, 0], ["Sn", "2a", 0, 0.7337, 0.014], ["Si", "2a", 0, 0.3557, 0.5624], ["S", "2a", 0, 0.3843, 0.9288], ["S", "2a", 0, 0.6483, 0.4495], ["S", "4b", 0.1895, 0.2064, 0.4769]], "relaxed_in": "r²SCAN+rVV10", "before_relaxation": {"source": "a calculated one from the Alexandria database", "space_group": "Pmn2_1", "cell": {"a": 9.386, "b": 7.268, "c": 6}, "sites": [["Na", "4b", 0.2476, 0.1792, 0], ["Sn", "2a", 0, 0.7063, 0.0067], ["Si", "2a", 0, 0.3439, 0.5541], ["S", "2a", 0, 0.3659, 0.9152], ["S", "2a", 0, 0.6276, 0.4404], ["S", "4b", 0.1913, 0.2024, 0.47]]}}, "values": {"formation_energy_eV_per_atom": -0.978, "energy_above_hull_meV_per_atom": 47, "cohesive_energy_eV_per_atom": 3.83, "band_gap_eV": 2.37, "gap_is_direct": false, "least_direct_gap_eV": 2.64, "density_g_per_cm3": 2.78, "volume_Å3_per_atom": 23.97, "magnetic_order": "none", "formation_energy_with_spin_orbit_eV_per_atom": -0.975, "band_gap_with_spin_orbit_eV": 2.36, "least_direct_gap_with_spin_orbit_eV": 2.54, "dimensions_of_bonding": 3, "is_polar": true, "nearest_neighbours_Å": {"Si–S": 2.12, "Sn–S": 2.5, "Na–S": 2.69}, "neighbours": {"Na": "5 S at 2.69 to 3.11 Å", "Sn": "4 S (1 at 2.50, 1 at 2.62 and 2 at 2.94 Å, the nearest two 88° apart) [SnS₄, with angles of 88, 96, 97 and 162°; 1 more S at 3.36 Å]", "Si": "4 S (2 at 2.12, 1 at 2.15 and 1 at 2.16 Å) [SiS₄ tetrahedron, angles 103 to 114°]", "S1": "1 Si at 2.16 Å, 1 Sn at 2.50 Å and 2 Na at 2.69 Å", "S2": "1 Si at 2.15 Å, 1 Sn at 2.62 Å and 2 Na at 2.73 Å", "S3": "1 Si at 2.12 Å, 3 Na (1 at 2.78, 1 at 2.84 and 1 at 3.11 Å) and 1 Sn at 2.94 Å"}, "shortest_distances_of_other_pairs_Å": {"Na–Si": 3.62, "Sn–Si": 3.74, "Na–Sn": 3.79, "Na–Na": 3.86}, "lowest_mixture_of_other_formulas": [{"formula": "Na2SiS3", "space_group": "P2_1/c", "share_of_atoms": 0.75, "formation_energy_eV_per_atom": -1.192, "structure_is_by_analogy": true}, {"formula": "SnS", "space_group": "Pnma", "share_of_atoms": 0.25, "formation_energy_eV_per_atom": -0.522, "structure_is_from": "the Materials Project"}], "energy_above_that_mixture_meV_per_atom": 47}, "notes_on_the_results": {"notes": ["Through its 5 S, Na shares edges with 2 Na, 1 Sn and 1 Si, and corners with 4 Na (Na–S–Na 113 to 160°), 3 Sn and 3 Si. Through its 4 S, Sn shares edges with 2 Na, and corners with 6 Na and 4 Si. Through its 4 S, Si shares edges with 2 Na, and corners with 6 Na and 4 Sn.", "The formation energy is relative to bcc Na, grey Sn, diamond Si and orthorhombic S₈.", "No moments survive from a start with parallel spins.", "The band gap is indirect, from the zone-boundary point k = (0.5, 0.5, 0.5) to the zone-boundary point k = (0, 0.5, 0). The least direct gap lies at the zone-boundary point k = (0.5, 0.5, 0.5). Here k is in the reciprocal axes of the conventional cell."], "on_the_method": {"known_error": "On compounds with a large volume per atom in our tests, it missed measured formation enthalpies by 0.06 eV per atom and volumes by 1.7% on average. Its competing phases and elements may have used any of our builds. Put on one zero, their energies agreed within 0.13 meV per atom in nine of ten, but about one magnetic run in fifty ended in another state."}}, "run_times": {"relaxation_and_ground_state": ["The learned potential PET-MAD, first guess at the structure, which DFT may not use (16 atoms): 10 s on 4 vCPUs (Intel Xeon).", "r²SCAN+rVV10 single point, 3 runs (16 atoms): from 17 s (24 k-points) to 27 s (96 k-points) on 4 vCPUs (Intel Xeon), summing to 71 s.", "r²SCAN+rVV10 relaxation (16 atoms, 24 k-points, 8 steps): 17 s on 16 vCPUs (Intel Xeon).", "r²SCAN+rVV10 single point with band energies, 3 runs (16 atoms, 24 k-points): from 10 s (bands at 32 k-points) to 14 s (bands at 53 k-points) on 16 vCPUs (Intel Xeon), summing to 36 s.", "r²SCAN+rVV10+SOC single point with band energies (16 atoms, 24 k-points, bands at 13 k-points): 21 s on 16 vCPUs (Intel Xeon).", "Together these used 25 vCPU-minutes."]}}